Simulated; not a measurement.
{"formula": "Na2AgNiO4", "space_group": "P2/m", "property": "electric field gradients and quadrupole couplings", "method": {"name": "r²SCAN+U (U = 2.4 eV on Ni)", "program": "our DFT code", "known_error": "In our tests on 74 crystals, none a known magnet or with a U, 83 quadrupole couplings lay typically 10% from the measured ones, but small ones can be far off, and in four salts with nearly degenerate d orbitals Fe's Mössbauer splittings were mostly 1.6 to 3 times too large."}, "notes": ["The gradients are for atoms at rest. Vzz is the tensor's principal value of largest size. A coupling is the size of eQVzz/h, for the isotope's tabulated quadrupole moment Q (Stone, IAEA, INDC(NDS)-0833, 2021). A site's number counts its element's sites in the structure's order.", "The gradient at Ni is less sure than the known error says. In our repeats of gradients over 0.3 × 10²¹ V/m² that passed our other checks, our DFT code's and VASP's sizes differed by over a quarter at 17 of 48 sites of Ni and 12 of 44 of Ir, against 4% of all others.", "The gradients are those of the magnetic state, whose order, uneven filling of the orbitals or slight distortion can give a site a gradient or an asymmetry that the structure's symmetry forbids. Where it makes a site's atoms differ, the largest is given. An NQR line leaves out the hyperfine field of that order, which would split it.", "The remaining notes are on the crystal's structure and ground state.", "In our tests on oxides, the gap in r²SCAN with a U missed measured ones by 0.5 eV on average, and was about as often too wide as too narrow.", "r²SCAN+U can choose the wrong magnetic order, or give one to a crystal that really has none."], "caution": "Some of these results are doubtful; see the notes after them.", "values": {"sites": {"Na1": {"Vzz_1e21_V_per_m2": -1.62, "asymmetry": 0.84, "Vzz_axis": "at 38° to its shortest bond (to O)", "isotope": "23Na", "quadrupole_coupling_size_MHz": 4.06, "highest_NQR_line_MHz": 2.26}, "Na2": {"Vzz_1e21_V_per_m2": -1.55, "asymmetry": 0.42, "Vzz_axis": "at 64° to its shortest bond (to O)", "isotope": "23Na", "quadrupole_coupling_size_MHz": 3.91, "highest_NQR_line_MHz": 2.01}, "Ag": {"Vzz_1e21_V_per_m2": -11.9, "asymmetry": 0.3}, "Ni": {"Vzz_1e21_V_per_m2": 2.07, "asymmetry": 0.63, "isotope": "61Ni", "quadrupole_coupling_size_MHz": 8.11, "highest_NQR_line_MHz": 4.32}, "O1": {"Vzz_1e21_V_per_m2": -10.4, "asymmetry": 0.06, "isotope": "17O", "quadrupole_coupling_size_MHz": 6.45, "highest_NQR_line_MHz": 1.93}, "O2": {"Vzz_1e21_V_per_m2": -10.0, "asymmetry": 0.21, "isotope": "17O", "quadrupole_coupling_size_MHz": 6.22, "highest_NQR_line_MHz": 1.85}}}, "structure": {"cell": {"a": 5.791, "b": 2.919, "c": 5.973, "beta": 116.26}, "sites": [["Na", "1a", 0, 0, 0], ["Na", "1f", 0, 0.5, 0.5], ["Ag", "1e", 0.5, 0.5, 0], ["Ni", "1g", 0.5, 0, 0.5], ["O", "2m", 0.308, 0, 0.7596], ["O", "2n", 0.2798, 0.5, 0.3171]], "relaxed_in": "r²SCAN+U (U = 2.4 eV on Ni)", "starting_structure": "a calculated one from the Alexandria database"}, "ground_state": {"method": "r²SCAN+U", "program": "our DFT code", "energy_above_hull_meV_per_atom": 79, "magnetic_order": "ferromagnetic", "kind_of_order_is_decided_in_this_method": false}, "notes_on_the_results": {"notes": ["Where the asymmetry is near 1, Vzz's sign and axis say little.", "The remaining notes are on the crystal's structure and ground state.", "The magnetic order is undecided, since the lowest states are too close to rank with confidence.", "The gap depends on the order: in r²SCAN+U and on the same k-points, another state, with opposed spins and no net moment, has a gap that is 0.11 eV wider.", "The electrons with a U may settle in several states, and this is the lowest that a search found in this cell."]}, "run_times": {"this_property": ["Our DFT code, r²SCAN+U single point with electric field gradients (8 atoms, 420 k-points, spin-polarised): 11 s on 16 vCPUs (AMD EPYC)."]}}